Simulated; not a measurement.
{"subject": "Diffusion of Cl along the Σ13 (431)[-111] symmetric tilt boundary of W (bcc)", "series": ["Solutes and the host's own atoms diffusing along the Σ13 (431)[-111] symmetric tilt boundary of W (bcc), in which the moving element changes", "Diffusion of Cl along grain boundaries of W (bcc), in which the boundary changes", "Diffusion of Cl along the Σ13 (431)[-111] symmetric tilt boundary of metals, in which the host changes"], "method": "Plane-wave PAW r²SCAN, at a cutoff of 360 eV, with no spin–orbit coupling, zero-point energy, tunnelling or entropy. The periodic cell has 160 sites and one defect, 10.4 Å from its images. Its size is fixed, as are the atoms at its second boundary, 12.7 Å away. The perfect crystal's cell has 128 sites, and meshes that are about as dense. A learned potential proposed the defect's forms and the hops between them, some of several atoms at once, within about 4.5 Å of the boundary. An optimiser of ours then relaxed on r²SCAN's forces the forms that might be lowest, and the forms and saddles of the lowest routes, aiming at 0.03 eV/Å, on 4 k-points and with a Gaussian smearing of 0.25 eV. Those runs had no spin. It passed by those of the host's hops that the potential, corrected by the case's DFT results, put about 0.3 eV or more under their route's top. Hops in which atoms pass from site to site in a ring round the cell were left out. Each relaxed hop was traced from end to end, in steps that move no atom by more than about 1 Å, so a short one may have no points but its ends and its top. No frequencies were calculated. Each energy is a single point on 24 k-points, with a search for lower electronic states, extrapolated from a smearing of 0.15 eV. There the program solves a few k-points and interpolates to the rest, and the search's trials take a coarser mesh. The other methods are such single points on r²SCAN's deciding structures, on 24 k-points, scaled to their own volume of W: PBEsol (390 eV, lengths × 0.9952) and RPBE (390 eV, lengths × 1.0091). Lengths, charges and moments are r²SCAN's. A route is a chain of hops that carries Cl on without end, at least partly along the named direction, and its migration barrier is its highest point over that defect's lowest form. A guest and its vacancy or extra atom travel together, within about half the cell's width, so routes on which they part are left out. Each activation energy counts from the lowest state in its own cell, so where the boundary binds the mover it can have a higher one than the crystal and still carry more. An activation energy adds the cost of forming that defect from the lowest state of Cl in the same cell, with the host's atoms taken from or given to the perfect crystal.", "known_errors": "In random cases without a gap, a second search, twice as hard and on another potential, changed the easiest direction's value by 0.03 eV on average (2% of the mean value), and by over 0.1 eV in 4 of 32, and the other direction's by 0.02 eV on average (1% of the mean value), and by over 0.1 eV in 3 of 32. In tests, mostly of metals' grain boundaries, a new search in a cell of about twice the area changed the easiest direction's value by 0.15 eV on average (8% of the mean value), and by over 0.1 eV in 7 of 12, and the other direction's by 0.13 eV on average (6% of the mean value), and by over 0.1 eV in 3 of 11. One ordered boundary or interface at 0 K isn't a real one, which is more disordered and has many routes.", "lab_check": "This sort missed its lab check, of activation energies in metals. Differences between guests in one metal were off by 0.41 eV, or 148% of their measured size. Differences between metals' self-diffusion were off by 0.50 eV, or 54% of their measured size. Most guests' measurements are of the triple product, which includes segregation, and were compared with the route's top over the guest in the perfect crystal. The median of three of our higher-energy boundaries stood for a polycrystal. Each was taken in its easiest direction, though a real polycrystal needs the harder ones too.", "clean_boundary": {"method": "r²SCAN", "crystal": "bcc", "sigma": 13, "disorientation_deg": 27.8, "energy_J_m2": 2.544, "excess_volume_A": 0.31, "work_of_separation_J_m2": 5.02, "roomiest_hole_radius_A": 2.1, "roomiest_hole_radius_in_the_bulk_A": 1.77, "repeat_in_coincidence_cells": 1, "found_by": "A search of 2,739 trials on interatomic potentials, ranked by the learned PET-MAD, varied the grains' slide, the boundary's number of atoms and its repeat, at the crystal's composition. r²SCAN relaxed the lowest candidates, and this is the lowest of those that ended soundly, or the simplest that ties with it."}, "doubts": ["Some of these results are doubtful; see the notes after them."], "in_the_perfect_crystal": [{"defect": "Cl on a site", "searched": {"PET-MAD": {"starts": 5, "forms": 1}, "r²SCAN": {"forms": 1}}, "forms": [{"form": "A", "Cl": {"neighbours_A": {"W": [2.47, 2.47, 2.47, 2.47, 2.69]}, "next_atom_beyond_those_A": 3.11, "Voronoi_volume_A3": 15.8, "from_the_nearest_W_site_A": 0.56, "Bader_charge_e": -0.8}, "over_the_lowest_form_eV": {"r²SCAN": 0.0}}], "lowest_form_over_the_lowest_state_of_Cl_here_eV": {"r²SCAN": 0.0, "PBEsol": 0.0, "RPBE": 0.0}}, {"defect": "Cl in place of W, with one W vacancy", "searched": {"PET-MAD": {"starts": 27, "forms": 11, "paths": 104}, "r²SCAN": {"forms": 2, "paths": 1}}, "forms": [{"form": "A", "Cl": {"neighbours_A": {"W": [2.64, 2.64, 2.64, 2.64, 2.64, 2.65]}, "next_atom_beyond_those_A": 3.46, "Voronoi_volume_A3": 19.5, "from_the_nearest_W_site_A": 1.37, "Bader_charge_e": -0.74}, "emptiest_W_site_before_it_was_emptied": {"neighbours_A": {"W": [2.74, 2.74, 2.74, 2.74, 2.74, 2.74, 2.74, 2.74, 3.17, 3.17, 3.17, 3.17, 3.17, 3.17]}, "next_atom_beyond_those_A": 4.48, "Voronoi_volume_A3": 15.9}, "nearest_atom_to_that_site_now_A": 1.37, "Cl_to_that_A": 1.37, "over_the_lowest_form_eV": {"r²SCAN": 0.0}}, {"form": "B", "Cl": {"neighbours_A": {"W": [2.43, 2.43, 2.48, 2.49, 2.62]}, "next_atom_beyond_those_A": 3.14, "Voronoi_volume_A3": 15.8, "from_the_nearest_W_site_A": 0.64, "Bader_charge_e": -0.81}, "emptiest_W_site_before_it_was_emptied": {"neighbours_A": {"W": [2.74, 2.74, 2.74, 2.74, 2.74, 2.74, 2.74, 2.74, 3.17, 3.17, 3.17, 3.17, 3.17, 3.17]}, "next_atom_beyond_those_A": 4.48, "Voronoi_volume_A3": 15.9}, "nearest_atom_to_that_site_now_A": 2.72, "Cl_to_that_A": 4.02, "over_the_lowest_form_eV": {"r²SCAN": 1.67}}], "lowest_form_over_the_lowest_state_of_Cl_here_eV": {"r²SCAN": 1.75, "PBEsol": 1.97, "RPBE": 1.64}, "main_hops": [{"hop": 1, "between_forms": ["A", "B"], "atoms_that_move_A": [["W", 2.74], ["Cl", 1.1]], "Cl_at_the_top": {"neighbours_A": {"W": [2.45, 2.48, 2.49, 2.52]}, "next_atom_beyond_those_A": 2.85, "Voronoi_volume_A3": 16.8, "Bader_charge_e": -0.78}, "top_over_its_two_ends_eV": {"r²SCAN": [2.94, 1.27]}, "top_over_the_lowest_form_eV": {"r²SCAN": 2.94}}], "lowest_route_in_any_direction": {"hops_in_a_repeat": 4, "repeat_A": 3.17, "highest_hop": 1, "migration_barrier_eV": {"r²SCAN": 2.94, "PBEsol": 2.6, "RPBE": 2.6}}}, {"defect": "Cl as an interstitial, or on a site beside an interstitial W atom", "searched": {"PET-MAD": {"starts": 34, "forms": 1, "paths": 37}, "r²SCAN": {"forms": 1, "paths": 1}}, "forms": [{"form": "A", "Cl": {"neighbours_A": {"W": [2.15, 2.15, 2.15, 2.16]}, "next_atom_beyond_those_A": 2.84, "Voronoi_volume_A3": 12.2, "from_the_nearest_W_site_A": 1.74, "Bader_charge_e": -1.09}, "over_the_lowest_form_eV": {"r²SCAN": 0.0}}], "lowest_form_over_the_lowest_state_of_Cl_here_eV": {"r²SCAN": 3.86, "PBEsol": 3.94, "RPBE": 3.78}, "main_hops": [{"hop": 1, "between_forms": ["A", "A"], "atoms_that_move_A": [["Cl", 1.12]], "Cl_at_the_top": {"neighbours_A": {"W": [2.13, 2.13, 2.15, 2.39, 2.41]}, "next_atom_beyond_those_A": 2.93, "Voronoi_volume_A3": 12.5, "Bader_charge_e": -1.08}, "top_over_its_two_ends_eV": {"r²SCAN": [0.11, 0.11]}, "top_over_the_lowest_form_eV": {"r²SCAN": 0.11}}], "lowest_route_in_any_direction": {"hops_in_a_repeat": 4, "repeat_A": 3.17, "highest_hop": 1, "migration_barrier_eV": {"r²SCAN": 0.11, "PBEsol": 0.08, "RPBE": 0.09}}}], "at_the_boundary": [{"defect": "Cl on a site", "searched": {"PET-MAD": {"starts": 23, "forms": 7}, "r²SCAN": {"forms": 4}}, "forms": [{"form": "A", "Cl": {"height_A": 0.0, "neighbours_A": {"W": [2.49, 2.49, 2.5, 2.51, 2.8]}, "next_atom_beyond_those_A": 3.16, "Voronoi_volume_A3": 18.6, "from_the_nearest_W_site_A": 1.11, "Bader_charge_e": -0.74}, "over_the_lowest_form_eV": {"r²SCAN": 0.0}}], "lowest_form_over_the_lowest_state_of_Cl_here_eV": {"r²SCAN": 0.3, "PBEsol": 0.42, "RPBE": 0.14}}, {"defect": "Cl in place of W, with one W vacancy", "searched": {"PET-MAD": {"starts": 280, "forms": 245, "paths": 846}, "r²SCAN": {"forms": 20, "paths": 24, "further_tops_looked_at": 48}}, "forms": [{"form": "A", "Cl": {"height_A": 1.65, "neighbours_A": {"W": [2.45, 2.53, 2.58, 2.58, 2.7]}, "next_atom_beyond_those_A": 3.06, "Voronoi_volume_A3": 19.0, "from_the_nearest_W_site_A": 1.08, "Bader_charge_e": -0.81}, "emptiest_W_site_before_it_was_emptied": {"height_A": 1.76, "neighbours_A": {"W": [2.54, 2.67, 2.72, 2.74, 2.74, 2.76, 2.85, 3.0, 3.09, 3.17, 3.21]}, "next_atom_beyond_those_A": 3.36, "Voronoi_volume_A3": 16.8}, "nearest_atom_to_that_site_now_A": 1.67, "Cl_to_that_A": 1.67, "over_the_lowest_form_eV": {"r²SCAN": 0.0}}, {"form": "B", "Cl": {"height_A": 0.42, "neighbours_A": {"W": [2.43, 2.49, 2.51, 2.56, 2.66, 2.82]}, "next_atom_beyond_those_A": 3.37, "Voronoi_volume_A3": 17.8, "from_the_nearest_W_site_A": 1.04, "Bader_charge_e": -0.86}, "emptiest_W_site_before_it_was_emptied": {"height_A": 0.62, "neighbours_A": {"W": [2.54, 2.57, 2.71, 2.72, 2.74, 2.74, 2.87, 3.01, 3.04, 3.11, 3.17, 3.28]}, "next_atom_beyond_those_A": 4.22, "Voronoi_volume_A3": 16.1}, "nearest_atom_to_that_site_now_A": 1.79, "Cl_to_that_A": 1.79, "over_the_lowest_form_eV": {"r²SCAN": 0.08}}, {"form": "C", "Cl": {"height_A": 0.74, "neighbours_A": {"W": [2.44, 2.45, 2.45]}, "next_atom_beyond_those_A": 3.18, "Voronoi_volume_A3": 21.3, "from_the_nearest_W_site_A": 1.36, "Bader_charge_e": -0.69}, "emptiest_W_site_before_it_was_emptied": {"height_A": 0.62, "neighbours_A": {"W": [2.54, 2.57, 2.71, 2.72, 2.74, 2.74, 2.87, 3.01, 3.04, 3.11, 3.17, 3.28]}, "next_atom_beyond_those_A": 4.22, "Voronoi_volume_A3": 16.1}, "nearest_atom_to_that_site_now_A": 1.74, "Cl_to_that_A": 1.74, "over_the_lowest_form_eV": {"r²SCAN": 0.58}}, {"form": "D", "Cl": {"height_A": 0.72, "neighbours_A": {"W": [2.28, 2.34, 2.42, 2.43]}, "next_atom_beyond_those_A": 3.21, "Voronoi_volume_A3": 19.0, "from_the_nearest_W_site_A": 1.57, "Bader_charge_e": -0.84}, "emptiest_W_site_before_it_was_emptied": {"height_A": 0.62, "neighbours_A": {"W": [2.54, 2.57, 2.71, 2.72, 2.74, 2.74, 2.87, 3.01, 3.04, 3.11, 3.17, 3.28]}, "next_atom_beyond_those_A": 4.22, "Voronoi_volume_A3": 16.1}, "nearest_atom_to_that_site_now_A": 2.04, "Cl_to_that_A": 2.04, "over_the_lowest_form_eV": {"r²SCAN": 0.8}}, {"form": "E", "Cl": {"height_A": 0.48, "neighbours_A": {"W": [2.34, 2.37, 2.41, 2.45, 2.47]}, "next_atom_beyond_those_A": 3.36, "Voronoi_volume_A3": 16.4, "from_the_nearest_W_site_A": 1.21, "Bader_charge_e": -0.9}, "emptiest_W_site_before_it_was_emptied": {"height_A": 1.76, "neighbours_A": {"W": [2.54, 2.67, 2.72, 2.74, 2.74, 2.76, 2.85, 3.0, 3.09, 3.17, 3.21]}, "next_atom_beyond_those_A": 3.36, "Voronoi_volume_A3": 16.8}, "nearest_atom_to_that_site_now_A": 2.2, "Cl_to_that_A": 3.57, "over_the_lowest_form_eV": {"r²SCAN": 1.8}}, {"form": "F", "Cl": {"height_A": 0.57, "neighbours_A": {"W": [2.36, 2.43, 2.46, 2.48, 2.55]}, "next_atom_beyond_those_A": 3.4, "Voronoi_volume_A3": 18.0, "from_the_nearest_W_site_A": 1.62, "Bader_charge_e": -0.82}, "emptiest_W_site_before_it_was_emptied": {"height_A": 1.76, "neighbours_A": {"W": [2.54, 2.67, 2.72, 2.74, 2.74, 2.76, 2.85, 3.0, 3.09, 3.17, 3.21]}, "next_atom_beyond_those_A": 3.36, "Voronoi_volume_A3": 16.8}, "nearest_atom_to_that_site_now_A": 1.89, "Cl_to_that_A": 4.1, "host_atoms_well_off_their_sites": 1, "over_the_lowest_form_eV": {"r²SCAN": 2.01}}, {"form": "G", "Cl": {"height_A": 1.33, "neighbours_A": {"W": [2.38, 2.42, 2.48, 2.57]}, "next_atom_beyond_those_A": 3.06, "Voronoi_volume_A3": 19.1, "from_the_nearest_W_site_A": 1.17, "Bader_charge_e": -0.78}, "emptiest_W_site_before_it_was_emptied": {"height_A": 2.37, "neighbours_A": {"W": [2.57, 2.71, 2.72, 2.74, 2.74, 2.75, 2.78, 3.0, 3.11, 3.14, 3.18, 3.21, 3.36]}, "next_atom_beyond_those_A": 4.07, "Voronoi_volume_A3": 16.6}, "nearest_atom_to_that_site_now_A": 2.31, "Cl_to_that_A": 2.94, "over_the_lowest_form_eV": {"r²SCAN": 2.03}}, {"form": "H", "Cl": {"height_A": 1.41, "neighbours_A": {"W": [2.44, 2.49, 2.6, 2.61, 2.69, 2.72]}, "next_atom_beyond_those_A": 3.21, "Voronoi_volume_A3": 17.5, "from_the_nearest_W_site_A": 1.09, "Bader_charge_e": -0.78}, "emptiest_W_site_before_it_was_emptied": {"height_A": 1.76, "neighbours_A": {"W": [2.54, 2.67, 2.72, 2.74, 2.74, 2.76, 2.85, 3.0, 3.09, 3.17, 3.21]}, "next_atom_beyond_those_A": 3.36, "Voronoi_volume_A3": 16.8}, "nearest_atom_to_that_site_now_A": 2.21, "Cl_to_that_A": 4.68, "over_the_lowest_form_eV": {"r²SCAN": 2.05}}], "lowest_form_over_the_lowest_state_of_Cl_here_eV": {"r²SCAN": 0.83, "PBEsol": 0.98, "RPBE": 0.69}, "main_hops": [{"hop": 1, "between_forms": ["B", "D"], "atoms_that_move_A": [["W", 2.15], ["Cl", 1.45]], "Cl_at_the_top": {"height_A": 0.42, "neighbours_A": {"W": [2.26, 2.3, 2.33, 2.45]}, "next_atom_beyond_those_A": 3.32, "Voronoi_volume_A3": 18.0, "Bader_charge_e": -0.86}, "top_over_its_two_ends_eV": {"r²SCAN": [2.1, 1.38]}, "top_over_the_lowest_form_eV": {"r²SCAN": 2.18}}, {"hop": 2, "between_forms": ["E", "F"], "atoms_that_move_A": [["Cl", 1.55], ["W", 1.11]], "Cl_at_the_top": {"height_A": 0.07, "neighbours_A": {"W": [2.33, 2.4, 2.4, 2.47]}, "next_atom_beyond_those_A": 3.13, "Voronoi_volume_A3": 17.2, "Bader_charge_e": -0.83}, "top_over_its_two_ends_eV": {"r²SCAN": [0.39, 0.18]}, "top_over_the_lowest_form_eV": {"r²SCAN": 2.19}}, {"hop": 3, "between_forms": ["C", "F"], "atoms_that_move_A": [["W", 1.85]], "W_at_the_top": {"height_A": 1.74, "neighbours_A": {"W": [2.51, 2.58, 2.63, 2.73, 2.98, 3.16], "Cl": [2.66]}, "next_atom_beyond_those_A": 3.45, "Voronoi_volume_A3": 18.3, "Bader_charge_e": 0.05}, "top_over_its_two_ends_eV": {"r²SCAN": [1.64, 0.21]}, "top_over_the_lowest_form_eV": {"r²SCAN": 2.22}}, {"hop": 4, "between_forms": ["G", "H"], "atoms_that_move_A": [["W", 2.51]], "W_at_the_top": {"height_A": 1.83, "neighbours_A": {"W": [2.62, 2.64, 2.68, 2.85, 2.86, 2.96, 3.0]}, "next_atom_beyond_those_A": 3.35, "Voronoi_volume_A3": 20.2, "Bader_charge_e": 0.11}, "top_over_its_two_ends_eV": {"r²SCAN": [0.47, 0.44]}, "top_over_the_lowest_form_eV": {"r²SCAN": 2.49}}], "lowest_route_along_[-111]": {"hops_in_a_repeat": 7, "repeat_A": {"[-111]": 2.74, "[2-57]": 0.0}, "highest_hop": 3, "migration_barrier_eV": {"r²SCAN": 2.22, "PBEsol": 2.17, "RPBE": 2.07}}, "lowest_route_along_[2-57]": {"hops_in_a_repeat": 28, "repeat_A": {"[-111]": 6.4, "[2-57]": 9.33}, "highest_hop": 4, "migration_barrier_eV": {"r²SCAN": 2.49, "PBEsol": 2.3, "RPBE": 2.25}}}, {"defect": "Cl as an interstitial, or on a site beside an interstitial W atom", "searched": {"PET-MAD": {"starts": 190, "forms": 63, "paths": 516}, "r²SCAN": {"forms": 8, "paths": 10, "further_tops_looked_at": 11}}, "forms": [{"form": "A", "Cl": {"height_A": 0.53, "neighbours_A": {"W": [2.28, 2.33, 2.33, 2.39, 2.48, 2.53, 2.87]}, "next_atom_beyond_those_A": 3.28, "Voronoi_volume_A3": 13.7, "from_the_nearest_W_site_A": 1.92, "Bader_charge_e": -1.04}, "over_the_lowest_form_eV": {"r²SCAN": 0.0}}, {"form": "B", "Cl": {"height_A": 0.68, "neighbours_A": {"W": [2.24, 2.25, 2.34, 2.36, 2.38]}, "next_atom_beyond_those_A": 3.0, "Voronoi_volume_A3": 14.1, "from_the_nearest_W_site_A": 1.81, "Bader_charge_e": -1.0}, "over_the_lowest_form_eV": {"r²SCAN": 0.41}}, {"form": "C", "Cl": {"height_A": 1.46, "neighbours_A": {"W": [2.26, 2.28, 2.3, 2.44, 2.63, 2.81, 2.92]}, "next_atom_beyond_those_A": 3.31, "Voronoi_volume_A3": 14.1, "from_the_nearest_W_site_A": 1.33, "Bader_charge_e": -0.99}, "host_atoms_well_off_their_sites": 1, "over_the_lowest_form_eV": {"r²SCAN": 0.81}}, {"form": "D", "Cl": {"height_A": 1.65, "neighbours_A": {"W": [2.39, 2.43, 2.48, 2.49]}, "next_atom_beyond_those_A": 2.82, "Voronoi_volume_A3": 17.0, "from_the_nearest_W_site_A": 0.89, "Bader_charge_e": -0.85}, "W_atom_farthest_off_a_site": {"height_A": 0.7, "neighbours_A": {"W": [2.41, 2.42, 2.45, 2.58, 2.74, 2.76, 2.77, 2.79, 2.9, 3.05]}, "next_atom_beyond_those_A": 3.71, "Voronoi_volume_A3": 14.6, "from_the_nearest_W_site_A": 1.87}, "Cl_to_that_A": 4.11, "host_atoms_well_off_their_sites": 1, "over_the_lowest_form_eV": {"r²SCAN": 2.97}}], "lowest_form_over_the_lowest_state_of_Cl_here_eV": {"r²SCAN": 0.0, "PBEsol": 0.0, "RPBE": 0.0}, "main_hops": [{"hop": 1, "between_forms": ["B", "A"], "atoms_that_move_A": [["Cl", 1.77]], "Cl_at_the_top": {"height_A": 0.69, "neighbours_A": {"W": [2.23, 2.27, 2.28]}, "next_atom_beyond_those_A": 2.69, "Voronoi_volume_A3": 13.9, "Bader_charge_e": -1.01}, "top_over_its_two_ends_eV": {"r²SCAN": [0.52, 0.93]}, "top_over_the_lowest_form_eV": {"r²SCAN": 0.93}}, {"hop": 2, "between_forms": ["one that isn't listed", "D"], "atoms_that_move_A": [["Cl", 2.39], ["W", 1.63]], "Cl_at_the_top": {"height_A": 1.76, "neighbours_A": {"W": [2.35, 2.47, 2.48, 2.52]}, "next_atom_beyond_those_A": 2.87, "Voronoi_volume_A3": 16.6, "Bader_charge_e": -0.86}, "top_over_the_lowest_form_eV": {"r²SCAN": 3.2}}, {"hop": 3, "between_forms": ["C", "D"], "atoms_that_move_A": [["W", 2.47], ["W", 1.87], ["Cl", 1.58]], "Cl_at_the_top": {"height_A": 1.6, "neighbours_A": {"W": [2.32, 2.34, 2.35, 2.44, 2.53, 2.78]}, "next_atom_beyond_those_A": 3.1, "Voronoi_volume_A3": 15.0, "Bader_charge_e": -0.99}, "top_over_its_two_ends_eV": {"r²SCAN": [2.46, 0.3]}, "top_over_the_lowest_form_eV": {"r²SCAN": 3.27}}], "lowest_route_along_[-111]": {"hops_in_a_repeat": 2, "repeat_A": {"[-111]": 2.74, "[2-57]": 0.0}, "highest_hop": 1, "migration_barrier_eV": {"r²SCAN": 0.93, "PBEsol": 0.86, "RPBE": 0.85}}, "lowest_route_along_[2-57]": {"hops_in_a_repeat": 10, "repeat_A": {"[-111]": 0.92, "[2-57]": 9.33}, "highest_hop": 3, "migration_barrier_eV": {"r²SCAN": 3.27, "PBEsol": 3.2, "RPBE": 2.99}}}], "result": {"in the perfect crystal": {"carried_in_r²SCAN_by": "Cl as an interstitial, or on a site beside an interstitial W atom", "activation_energy_eV": {"r²SCAN": 3.98, "PBEsol": 4.02, "RPBE": 3.87}}, "along [-111]": {"carried_in_r²SCAN_by": "Cl as an interstitial, or on a site beside an interstitial W atom", "activation_energy_eV": {"r²SCAN": 0.93, "PBEsol": 0.86, "RPBE": 0.85}}, "along [2-57]": {"carried_in_r²SCAN_by": "Cl as an interstitial, or on a site beside an interstitial W atom", "activation_energy_eV": {"r²SCAN": 3.27, "PBEsol": 3.2, "RPBE": 2.94}}, "segregation_energy_eV_negative_if_bound": {"r²SCAN": -2.31, "PBEsol": -1.98, "RPBE": -1.86}, "easiest_top_over_the_lowest_state_in_the_perfect_crystal_eV": {"r²SCAN": -1.38, "PBEsol": -1.11, "RPBE": -1.01}, "easiest_direction_less_the_perfect_crystal_eV": {"r²SCAN": -3.04, "PBEsol": -3.16, "RPBE": -3.02}, "agreement": "The methods agree on the sign. In r²SCAN, PBEsol and RPBE the activation energy is lower along the boundary. They span 0.14 eV, or 4% of the largest.", "with_the_segregation_energy_counted": {"about": "That difference plus the segregation energy is the change in the activation energy of the flux of Cl, while it's dilute and in equilibrium with the perfect crystal. A strongly bound one soon fills its sites, and then gains less.", "easiest_direction_less_the_perfect_crystal_eV": {"r²SCAN": -5.35, "PBEsol": -5.14, "RPBE": -4.88}, "agreement": "The methods agree on the sign. In r²SCAN, PBEsol and RPBE that flux has a lower activation energy along the boundary. They span 0.47 eV, or 9% of the largest."}, "log10_rates": {"about": "The common logarithm of (kT/h) exp(−E/kT), per second, with that activation energy as E. The prefactor is assumed, and entropies and correlation are left out, so it may be off by a few powers of ten.", "at_100_C": {"easiest direction": {"r²SCAN": 0.3, "PBEsol": 1.3, "RPBE": 1.4, "spread": 1.1}, "perfect crystal": {"r²SCAN": -40.9, "PBEsol": -41.4, "RPBE": -39.4, "spread": 2.0}}, "at_400_C": {"easiest direction": {"r²SCAN": 6.2, "PBEsol": 6.7, "RPBE": 6.8, "spread": 0.6}, "perfect crystal": {"r²SCAN": -16.7, "PBEsol": -17.0, "RPBE": -15.8, "spread": 1.2}}}}, "structures": {"of": "Cl as an interstitial, or on a site beside an interstitial W atom, at the boundary, relaxed in r²SCAN", "cell_A": [[10.9777, 0.0, 0.0], [-4.574, 9.3292, 0.0], [0.0, 0.0, 25.4764]], "boundary_at_z_A": 12.74, "symbols": "W W W W W W W W W W W W W W W W W W W W W W W W W W W W W W W W W W W W W W W W W W W W W W W W W W W W W W W W W W W W W W W W W W W W W W W W W W W W W W W W W W W W W W W W W W W W W W W W W W W W W W W W W W W W W W W W W W W W W W W W W W W W W W W W W W W W W W W W W W W W W W W W W W W W W W W W W W W W W W W W Cl", "lowest_form_A": [[3.29, 6.34, 0.62], [2.52, 8.93, 0.95], [0.81, 2.22, 1.76], [1.27, 6.88, 23.72], [2.06, 4.26, 24.53], [2.83, 1.67, 24.85], [6.03, 6.34, 0.62], [5.27, 8.93, 0.95], [3.55, 2.22, 1.76], [4.01, 6.88, 23.72], [4.81, 4.26, 24.53], [5.58, 1.67, 24.85], [8.78, 6.34, 0.62], [8.01, 8.93, 0.95], [6.3, 2.22, 1.76], [6.76, 6.88, 23.72], [7.55, 4.26, 24.53], [8.32, 1.67, 24.85], [11.52, 6.34, 0.62], [10.76, 8.93, 0.95], [9.04, 2.22, 1.76], [9.5, 6.88, 23.72], [10.3, 4.26, 24.53], [11.06, 1.67, 24.85], [2.47, 4.63, 2.36], [1.57, 7.18, 2.96], [2.53, 0.34, 3.5], [1.6, 2.85, 4.21], [0.67, 5.37, 4.81], [2.5, 7.88, 5.41], [0.69, 1.04, 6.02], [2.5, 3.57, 6.66], [1.61, 6.07, 7.27], [3.43, 8.58, 7.88], [1.59, 1.76, 8.49], [0.65, 4.27, 9.17], [2.53, 6.77, 9.71], [0.72, -0.01, 10.37], [2.39, 2.39, 10.96], [1.48, 4.96, 11.64], [0.81, 7.64, 12.12], [0.35, 3.01, 13.37], [1.14, 0.44, 13.67], [2.84, 7.32, 14.63], [1.15, 4.73, 15.17], [2.08, 2.16, 15.73], [1.11, 9.03, 16.29], [2.04, 6.5, 17.02], [2.98, 3.96, 17.62], [1.15, 1.46, 18.19], [2.96, 8.3, 18.8], [1.15, 5.75, 19.47], [2.04, 3.25, 20.07], [0.22, 0.74, 20.66], [2.06, 7.54, 21.27], [2.99, 5.02, 21.98], [1.11, 2.54, 22.51], [2.92, 9.3, 23.12], [5.21, 4.63, 2.36], [4.31, 7.18, 2.96], [5.27, 0.34, 3.5], [4.35, 2.85, 4.2], [3.42, 5.37, 4.81], [5.24, 7.88, 5.41], [3.44, 1.04, 6.02], [5.25, 3.57, 6.67], [4.36, 6.07, 7.26], [6.18, 8.59, 7.88], [4.34, 1.76, 8.49], [3.4, 4.26, 9.14], [5.29, 6.79, 9.7], [3.48, -0.02, 10.36], [5.15, 2.39, 10.96], [4.45, 4.96, 11.45], [3.58, 7.65, 12.09], [3.11, 2.97, 13.35], [3.87, 0.44, 13.67], [5.62, 7.2, 14.56], [3.98, 4.68, 15.31], [4.83, 2.16, 15.73], [3.87, 9.05, 16.3], [4.8, 6.52, 17.02], [5.74, 3.97, 17.61], [3.9, 1.46, 18.2], [5.71, 8.3, 18.8], [3.9, 5.75, 19.47], [4.79, 3.25, 20.06], [2.96, 0.74, 20.66], [4.81, 7.55, 21.27], [5.73, 5.02, 21.98], [3.86, 2.54, 22.51], [5.67, 9.3, 23.12], [7.96, 4.63, 2.36], [7.06, 7.18, 2.96], [8.02, 0.34, 3.5], [7.09, 2.85, 4.21], [6.17, 5.37, 4.81], [7.99, 7.88, 5.42], [6.18, 1.04, 6.02], [8.0, 3.57, 6.67], [7.1, 6.08, 7.27], [8.92, 8.58, 7.89], [7.09, 1.76, 8.5], [6.18, 4.27, 9.14], [8.03, 6.77, 9.74], [6.23, -0.02, 10.36], [7.88, 2.42, 10.97], [7.07, 5.03, 11.74], [6.32, 7.61, 12.12], [5.87, 3.03, 13.35], [6.62, 0.45, 13.68], [8.34, 7.16, 14.52], [6.68, 4.74, 15.13], [7.57, 2.18, 15.73], [6.61, 9.02, 16.26], [7.55, 6.49, 16.99], [8.47, 3.97, 17.59], [6.64, 1.46, 18.19], [8.45, 8.29, 18.79], [6.64, 5.76, 19.46], [7.54, 3.25, 20.06], [5.71, 0.74, 20.66], [7.55, 7.54, 21.27], [8.48, 5.02, 21.97], [6.6, 2.54, 22.51], [8.41, 9.3, 23.12], [10.7, 4.63, 2.36], [9.8, 7.18, 2.96], [10.76, 0.34, 3.5], [9.84, 2.85, 4.2], [8.91, 5.37, 4.81], [10.73, 7.88, 5.42], [8.92, 1.05, 6.02], [10.73, 3.57, 6.68], [9.84, 6.07, 7.28], [11.66, 8.58, 7.88], [9.83, 1.77, 8.5], [8.9, 4.28, 9.2], [10.76, 6.78, 9.73], [8.96, -0.0, 10.36], [10.62, 2.4, 10.98], [9.8, 5.03, 11.74], [9.06, 7.63, 12.12], [8.6, 3.02, 13.36], [9.37, 0.43, 13.67], [11.06, 7.17, 14.53], [9.42, 4.73, 15.12], [10.32, 2.16, 15.72], [9.35, 9.02, 16.27], [10.28, 6.5, 16.99], [11.21, 3.98, 17.58], [9.39, 1.47, 18.19], [11.19, 8.29, 18.8], [9.38, 5.75, 19.46], [10.28, 3.25, 20.06], [8.45, 0.74, 20.66], [10.29, 7.54, 21.27], [11.22, 5.02, 21.98], [9.35, 2.54, 22.51], [11.16, 9.3, 23.12], [3.17, 5.45, 13.26]], "top_of_the_easiest_route_A": [[3.29, 6.34, 0.62], [2.52, 8.93, 0.95], [0.81, 2.22, 1.76], [1.27, 6.88, 23.72], [2.06, 4.26, 24.53], [2.83, 1.67, 24.85], [6.03, 6.34, 0.62], [5.27, 8.93, 0.95], [3.55, 2.22, 1.76], [4.01, 6.88, 23.72], [4.81, 4.26, 24.53], [5.58, 1.67, 24.85], [8.78, 6.34, 0.62], [8.01, 8.93, 0.95], [6.3, 2.22, 1.76], [6.76, 6.88, 23.72], [7.55, 4.26, 24.53], [8.32, 1.67, 24.85], [11.52, 6.34, 0.62], [10.76, 8.93, 0.95], [9.04, 2.22, 1.76], [9.5, 6.88, 23.72], [10.3, 4.26, 24.53], [11.06, 1.67, 24.85], [2.47, 4.64, 2.36], [1.57, 7.21, 2.96], [2.53, 0.36, 3.5], [1.6, 2.89, 4.2], [0.68, 5.42, 4.81], [2.5, 7.93, 5.42], [0.7, 1.1, 6.0], [2.51, 3.66, 6.67], [1.61, 6.16, 7.29], [3.43, 8.66, 7.89], [1.6, 1.87, 8.43], [0.66, 4.4, 9.19], [2.54, 6.88, 9.76], [0.69, 0.06, 10.19], [2.44, 2.69, 10.84], [1.59, 5.14, 11.82], [0.83, 7.72, 12.13], [0.36, 2.91, 13.35], [1.1, 0.19, 14.07], [2.85, 7.05, 14.49], [1.18, 4.61, 15.09], [2.09, 2.09, 15.78], [1.13, 8.91, 16.3], [2.05, 6.4, 16.97], [2.97, 3.9, 17.59], [1.15, 1.39, 18.22], [2.96, 8.21, 18.8], [1.15, 5.69, 19.45], [2.04, 3.2, 20.06], [0.22, 0.69, 20.67], [2.06, 7.5, 21.27], [2.98, 4.99, 21.98], [1.11, 2.51, 22.51], [2.93, 9.29, 23.12], [5.21, 4.64, 2.36], [4.32, 7.21, 2.96], [5.28, 0.37, 3.5], [4.35, 2.89, 4.21], [3.42, 5.42, 4.81], [5.24, 7.93, 5.41], [3.44, 1.1, 6.01], [5.26, 3.65, 6.68], [4.36, 6.15, 7.28], [6.16, 8.64, 7.84], [4.34, 1.87, 8.48], [3.44, 4.43, 9.16], [5.29, 6.86, 9.75], [3.52, 0.08, 10.28], [5.15, 2.55, 10.94], [4.34, 5.12, 11.81], [3.58, 7.7, 12.12], [3.17, 2.93, 13.38], [3.93, 0.31, 13.87], [5.59, 7.03, 14.51], [3.93, 4.62, 15.1], [4.83, 2.08, 15.75], [3.86, 8.91, 16.29], [4.79, 6.4, 16.98], [5.72, 3.9, 17.59], [3.9, 1.38, 18.21], [5.7, 8.21, 18.82], [3.89, 5.69, 19.46], [4.79, 3.2, 20.06], [2.96, 0.69, 20.67], [4.8, 7.5, 21.28], [5.73, 4.99, 21.98], [3.86, 2.51, 22.51], [5.67, 9.29, 23.12], [7.96, 4.64, 2.36], [7.06, 7.21, 2.96], [8.02, 0.37, 3.5], [7.09, 2.89, 4.21], [6.17, 5.41, 4.81], [7.99, 7.93, 5.41], [6.18, 1.11, 6.02], [8.0, 3.64, 6.68], [7.1, 6.14, 7.28], [8.93, 8.65, 7.87], [7.09, 1.86, 8.49], [6.16, 4.38, 9.21], [8.03, 6.84, 9.75], [6.22, 0.1, 10.36], [7.88, 2.53, 10.95], [7.08, 5.13, 11.84], [6.3, 7.71, 12.12], [5.87, 2.93, 13.35], [6.62, 0.34, 13.75], [8.36, 7.0, 14.52], [6.67, 4.62, 15.11], [7.57, 2.09, 15.74], [6.58, 8.88, 16.39], [7.54, 6.39, 16.99], [8.46, 3.89, 17.59], [6.64, 1.39, 18.2], [8.46, 8.21, 18.82], [6.64, 5.69, 19.46], [7.53, 3.2, 20.06], [5.71, 0.69, 20.66], [7.55, 7.5, 21.27], [8.48, 4.99, 21.98], [6.6, 2.51, 22.51], [8.42, 9.29, 23.12], [10.7, 4.64, 2.36], [9.81, 7.21, 2.96], [10.76, 0.36, 3.5], [9.84, 2.89, 4.21], [8.91, 5.42, 4.82], [10.74, 7.93, 5.42], [8.92, 1.11, 6.01], [10.74, 3.65, 6.68], [9.85, 6.15, 7.29], [11.67, 8.66, 7.89], [9.82, 1.85, 8.46], [8.9, 4.38, 9.21], [10.78, 6.86, 9.76], [8.97, 0.1, 10.36], [10.59, 2.58, 10.9], [9.82, 5.16, 11.85], [9.05, 7.71, 12.13], [8.62, 2.91, 13.35], [9.35, 0.31, 13.8], [11.1, 7.04, 14.5], [9.43, 4.6, 15.1], [10.32, 2.07, 15.76], [9.37, 8.9, 16.33], [10.29, 6.4, 16.97], [11.21, 3.89, 17.59], [9.38, 1.39, 18.21], [11.2, 8.21, 18.8], [9.38, 5.69, 19.46], [10.28, 3.2, 20.06], [8.45, 0.69, 20.67], [10.3, 7.5, 21.27], [11.22, 4.99, 21.98], [9.34, 2.51, 22.51], [11.16, 9.29, 23.12], [1.68, 0.93, 12.05]]}, "notes_on_the_results": {"doubts": ["For Cl in place of W, with one W vacancy, at the boundary: at its highest point along [-111] the two sides have sheared by 0.5 Å, which one defect couldn't do to a wide boundary, so that barrier may depend on the cell's width."]}, "run_times": ["search for forms and paths on the learned potential PET-MAD, 37 runs (127 to 161 atoms): 1 to 2,507 s each on 8 vCPUs (AMD EPYC, AMD EPYC 9755, Intel Xeon).", "search for forms and paths on the learned potential PET-MAD, 2 runs (159 to 161 atoms): 3,790 to 6,730 s each on 16 vCPUs (AMD EPYC 9755, Intel Xeon 6975P-C).", "force constants on the learned potential PET-MAD, from which DFT's optimiser starts, 31 runs (159 to 161 atoms): 39 to 325 s each on 8 vCPUs (AMD EPYC 9755).", "r²SCAN relaxations of forms, paths and saddles in the DFT code, 38 runs (159 to 161 atoms): 14 to 271 s each on one H100.", "r²SCAN single point, with a search for lower electronic states, in the DFT code, 22 runs (127 to 161 atoms): 34 to 47 s each on one H100.", "PBEsol stresses of the perfect crystal, for its lattice, in the DFT code (1 atoms): 4 s on 16 vCPUs (AMD EPYC).", "PBEsol single point, with a search for lower electronic states, in the DFT code, 10 runs (128 to 161 atoms): 17 to 29 s each on one H100.", "RPBE stresses of the perfect crystal, for its lattice, in the DFT code (1 atoms): 5 s on 16 vCPUs (AMD EPYC).", "RPBE single point, with a search for lower electronic states, in the DFT code, 10 runs (129 to 161 atoms): 19 to 32 s each on one H100.", "r²SCAN relaxations of forms, paths and saddles in the DFT code, 6 runs (127 to 129 atoms): 148 to 515 s each on 8 vCPUs (AMD EPYC).", "r²SCAN single point, with a search for lower electronic states, in the DFT code, 3 runs (127 to 128 atoms): 29 to 37 s each on one H200.", "RPBE single point, with a search for lower electronic states, in the DFT code, 4 runs (127 to 129 atoms): 17 to 20 s each on one H200.", "PBEsol single point, with a search for lower electronic states, in the DFT code, 4 runs (127 to 129 atoms): 14 to 19 s each on one H200.", "r²SCAN single point, with a search for lower electronic states, in the DFT code, 3 runs (128 to 129 atoms): 262 to 269 s each on 16 vCPUs (AMD EPYC).", "PBEsol single point, with a search for lower electronic states, in the DFT code (128 atoms): 101 s on 16 vCPUs (AMD EPYC).", "RPBE single point, with a search for lower electronic states, in the DFT code (128 atoms): 89 s on 16 vCPUs (AMD EPYC)."]}